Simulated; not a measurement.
{"formula": "MgV6Ge6", "space_group": "P6/mmm", "property": "relaxed structure and formation energy", "method": {"name": "r²SCAN", "program": "dft", "known_error": "On alloys and other crystals with few anions or none in our tests, it missed measured formation enthalpies by 0.05 eV per atom and volumes by 1.5% on average. Its competing phases and elements may have used any of our builds. Put on one zero, their energies agreed within 0.13 meV per atom in nine of ten, but about one magnetic run in fifty ended in another state."}, "notes": ["A learned potential took the relaxation's first steps, and DFT finished it. No distortion of lower symmetry was looked for, except any that an order of spins or orbitals brings, so the crystal may be unstable against one.", "The hull is built from a list of measured and predicted phases of these elements, in the same method. Most of those were relaxed by a learned potential and then loosely by DFT, which in a few left the potential's cell as it was.", "In our tests the cohesive energies of 22 transition metals missed by 0.4 eV per atom on average, and a compound carries its elements' errors in proportion.", "The states at the Fermi level are averaged over about 0.1 eV.", "A label such as Ge1 counts that element's sites, in the structure's order.", "The formation energy is relative to hcp Mg, bcc V and diamond Ge.", "Our list of phases has no other structure of this formula, so none was compared."], "values": {"formation_energy_eV_per_atom": -0.28, "energy_above_hull_meV_per_atom": 72, "cohesive_energy_eV_per_atom": 4.36, "band_gap_eV": 0.0, "states_at_fermi_level_per_eV_per_atom": 0.41, "unenhanced_sommerfeld_coefficient_mJ_per_K2_per_mol_of_atoms": 0.98, "density_g_per_cm3": 6.44, "volume_Å3_per_atom": 15.2, "magnetic_order": "none", "dimensions_of_bonding": 3, "is_polar": false, "nearest_neighbours_Å": {"Mg–Ge": 2.58, "V–V": 2.59, "V–Ge": 2.6}, "neighbours": {"Mg": "8 Ge (2 at 2.58 and 6 at 2.99 Å, the nearest two 180° apart)", "V": "4 V at 2.59 Å and 6 Ge (2 at 2.60, 2 at 2.61 and 2 at 2.62 Å)", "Ge1": "6 V at 2.61 Å, 3 Mg at 2.99 Å and 3 Ge at 2.99 Å", "Ge2": "6 V at 2.60 Å and 3 Ge at 2.99 Å", "Ge3": "1 Mg at 2.58 Å and 6 V at 2.62 Å"}, "shortest_distances_of_other_pairs_Å": {"Mg–V": 3.35}, "lowest_mixture_of_other_formulas": [{"formula": "V5Ge3", "space_group": "I4/mcm", "share_of_atoms": 0.739, "formation_energy_eV_per_atom": -0.422, "structure_is_from": "the Materials Project"}, {"formula": "Ge", "share_of_atoms": 0.146}, {"formula": "Mg2Ge", "space_group": "Fm-3m", "share_of_atoms": 0.115, "formation_energy_eV_per_atom": -0.351, "structure_is_from": "the Materials Project"}], "energy_above_that_mixture_meV_per_atom": 72}, "structure": {"cell": {"a": 5.171, "c": 8.532}, "sites": [["Mg", "1a", 0, 0, 0], ["V", "6i", 0.5, 0, 0.2505], ["Ge", "2c", "1/3", "2/3", 0], ["Ge", "2d", "1/3", "2/3", 0.5], ["Ge", "2e", 0, 0, 0.3019]], "relaxed_in": "r²SCAN", "before_relaxation": {"source": "a guess, made by putting other elements into another crystal's structure, and relaxing or resizing it with learned potentials", "space_group": "P6/mmm", "cell": {"a": 5.17, "c": 8.54}, "sites": [["Mg", "1a", 0, 0, 0], ["V", "6i", 0.5, 0, 0.2504], ["Ge", "2c", "1/3", "2/3", 0], ["Ge", "2d", "1/3", "2/3", 0.5], ["Ge", "2e", 0, 0, 0.301]]}}, "notes_on_the_results": {"notes": ["The relaxed crystal is itself among the listed phases, one built by analogy with a form of MgMn₆Ge₆.", "No lower state came from starting with parallel spins."]}, "run_times": {"relaxation_and_ground_state": ["The learned potential PET-OMat, first guess at the structure, which DFT may not use (13 atoms): 9 s on 4 vCPUs (Intel Xeon).", "r²SCAN single point, 5 runs (13 atoms): from 4 s (196 k-points, light settings) to 20 s (75 k-points, spin-polarised) on 4 vCPUs, summing to 50 s.", "r²SCAN relaxation (13 atoms, 245 k-points, 5 steps): 8 s on 16 vCPUs (Intel Xeon).", "r²SCAN single point with band energies (13 atoms, 320 k-points, bands at 125 k-points): 9 s on 16 vCPUs (AMD EPYC).", "Together these used 8.5 vCPU-minutes."]}}